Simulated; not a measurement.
{"series": "Mg in place of Al at the dislocations of AlAs", "what_changes": "the dislocation", "about": "These values are gathered from the members' own records, and the series may have further members that aren't given here. A pair of members is compared in the methods that have both. The methods disagree on it if two put it in opposite orders, each by more than any stated margin, and it's otherwise too close to tell if one is within that margin. Signs are counted likewise. A percentage is null where the mean size is within the margin. Agreement between methods doesn't show that they're right.", "quantities": [{"quantity": "the binding energy at the best place found, with the Fermi level at mid-gap unless a note says otherwise, in eV (positive for attraction)", "methods_and_checks": ["Plane-wave PAW DFT, on periodic arrays of dislocations 1 to 4 nm apart. r²SCAN relaxed the structures, and the other methods are single points. This kind of calculation missed its small check against measurements. In Si, r²SCAN binds neutral O 44% and neutral B 90% more strongly than measured, and neutral Au 53% more weakly, though measurements average over sites. A weaker check of sites, mostly against images of nitride alloys, passed with 9 of 10: in eight cases in GaN, AlN and diamond (four from one experiment) r²SCAN puts the solute on the observed side of the core, as its size alone would, and in GaN it picks the dislocation that gathers more Al, but not the one that gathers more Mg. Binding energies in other hosts, and the charge levels, are unchecked."], "members": [{"member": "90° Shockley partial (Al core; double period)", "note": "Its charge is +1 at the core and −1 in the perfect crystal. Its record lists doubts."}, {"member": "90° Shockley partial (As core; double period)", "note": "Its charge is −1 at the core and −1 in the perfect crystal. Its record lists doubts.", "r²SCAN": 0.8}, {"member": "30° Shockley partial (Al core)", "note": "Its charge is +1 at the core and −1 in the perfect crystal. Its record lists doubts.", "r²SCAN": 0.53, "HSE06": 0.67}, {"member": "30° Shockley partial (As core)", "note": "Its charge is −1 at the core and −1 in the perfect crystal. Its record lists doubts.", "r²SCAN": 0.56, "HSE06": 0.57, "dielectric-dependent r²SCAN hybrid": 0.58}, {"member": "perfect 60° dislocation (Al core)", "note": "Its charge is −1 at the core and −1 in the perfect crystal. Its record lists doubts.", "r²SCAN": 0.69, "HSE06": 0.71, "dielectric-dependent r²SCAN hybrid": 0.71}, {"member": "perfect 60° dislocation (As core)", "note": "Its charge is +1 at the core and −1 in the perfect crystal. Its record lists doubts.", "r²SCAN": 0.48, "HSE06": 0.69, "dielectric-dependent r²SCAN hybrid": 0.58}]}]}